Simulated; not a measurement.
{"formula": "TaNbWMn", "space_group": "F-43m", "property": "Bader charges", "method": {"name": "r²SCAN, with Bader's analysis of the density", "program": "our DFT code", "known_error": "In our tests on over 100 crystals, our DFT code's and VASP's mean charges of an element differed by 0.01 e in the median, and by about 0.3 e at most, in perchlorates, where our DFT code's match a calculation with all the electrons."}, "notes": ["A Bader charge is not an oxidation state: in a salt it's usually smaller, and in an alloy it also counts how the atoms share the space.", "Our own script averages the atoms' charges, and gives any maximum of the density on a bond between two like atoms of a non-metal or metalloid to those atoms.", "Electrons between the atoms, as in an electride, count as an atom's unless the density has a maximum there.", "The values leave out spin–orbit coupling.", "The remaining notes are on the crystal's structure and ground state.", "r²SCAN can give a metal moments that are too large, or that the real one lacks, and can choose the wrong order."], "caution": "The crystal's structure or ground state is in some doubt; see the notes after the results.", "values": {"mean_charges_e": {"Ta": 0.62, "Nb": 0.76, "W": -1.02, "Mn": -0.36}, "mean_basin_volumes_Å3": {"Ta": 15.3, "Nb": 14.2, "W": 19.7, "Mn": 13.7}}, "structure": {"cell": {"a": 6.313}, "sites": [["Ta", "4a", 0, 0, 0], ["Nb", "4b", 0.5, 0.5, 0.5], ["W", "4c", 0.25, 0.25, 0.25], ["Mn", "4d", 0.75, 0.75, 0.75]], "relaxed_in": "r²SCAN", "starting_structure": "a calculated one from the Alexandria database"}, "ground_state": {"method": "r²SCAN", "program": "our DFT code", "energy_above_hull_meV_per_atom": 113, "magnetic_order": "ferromagnetic", "kind_of_order_is_decided_in_this_method": false}, "notes_on_the_results": {"notes": ["The remaining notes are on the crystal's structure and ground state.", "The magnetic order is undecided, since the lowest states are too close to rank with confidence."]}, "run_times": {"this_property": ["Our DFT code, r²SCAN single point with Bader charges (4 atoms, 3,456 k-points, spin-polarised): 88 s on 4 vCPUs (Intel Xeon)."]}}